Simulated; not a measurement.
{"formula": "CuBSeS", "space_group": "Cc", "property": "point defect", "of": {"defect": "Be on B's site"}, "method": {"name": "HSE06 supercell at one k-point, with the atoms held where r²SCAN left them after a search in PBEsol, and corrected for its size", "program": "VASP 6.6.1, with our DFT code for the band gap and the permittivities, and pydefect 0.10.1 for the correction"}, "notes": ["Charges from +1 to −1 were calculated, in a supercell of 64 atoms whose images lie 10.3 Å apart. There, at one mean-value k-point, away from Γ, VASP relaxed eight defect structures with PBEsol, and then, with r²SCAN, the best at each charge that the defect held. A relaxation stops, often at its first step in the second functional, once it is predicted to gain under 4 meV more in the first or 8 meV in the second, and that gain is counted. One that runs out of steps may have up to 50 meV left. The size correction (after Kumagai and Oba) uses a static permittivity of 9.3 to 9.8 by axis.", "Only the nearest neighbours are listed, so longer bonds may be left out.", "A shallow level's depth isn't the hybrid's own, since the model takes its mass and permittivity from the study in r²SCAN.", "The remaining notes are on the crystal's structure and ground state.", "r²SCAN puts Cu's and Ag's filled d levels too high, so such a compound's gap is typically 0.6 to 1.1 eV too narrow, and can close."], "caution": "Some of these results are doubtful; see the notes after them.", "values": {"host_band_gap_eV": 2.37, "stable_charges": [0, -1], "transition_levels": [{"charges": "0/-1", "above_valence_band_eV": 0.07, "below_conduction_band_eV": 2.31, "kind": "shallow acceptor"}]}, "structure": {"cell": {"a": 7.272, "b": 7.272, "c": 5.846, "beta": 127.08}, "sites": [["Cu", "4a", 0, 0.137, 0], ["B", "4a", 0.0228, 0.385, 0.5011], ["Se", "4a", 0.165, 0.1479, 0.7502], ["S", "4a", 0.1161, 0.4019, 0.2516]], "relaxed_in": "r²SCAN", "starting_structure": "a calculated one from the Open Quantum Materials Database"}, "ground_state": {"method": "r²SCAN", "program": "our DFT code", "energy_above_hull_meV_per_atom": 35, "magnetic_order": "none"}, "notes_on_the_results": {"notes": ["VASP then ran HSE06 on two of the defect's structures and on the perfect cell, with the atoms held. Those are the states that were stable in r²SCAN or might become so, and the hybrid hasn't tested any other charge. The valence-band top is the perfect cell's highest level, moved by r²SCAN's step from its k-point to the true top, and the gap of 2.4 eV is HSE06's by our DFT code.", "As the Fermi level rises through the gap, the defect's charge goes from 0 to −1. (0/−1) is shallow: no deeper state of its hole was found, and a hydrogen-like model with a calculated band mass of 0.44 free-electron masses binds it by roughly 0.066 eV. No positive state was found to be stable in the gap.", "Counting from the valence-band top, the study from r²SCAN's energies, in the same gap, has (0/−1) shallow, about 0.066 eV from the valence-band top by a hydrogen-like model.", "At a charge of −1, it has 2 S at 2.06 Å and 2 Se at 2.18 Å, where B had 2 S at 1.95 Å and 2 Se at 2.09 Å.", "In HSE06 some of the charge is in a band at a charge of 0, so that state is left out.", "These further numbers aren't settled. A state at a charge of 0 isn't counted, since some of the charge is in a band. If it is counted, then by HSE06's own states, at 0 and −1, (0/−1) lies 0.14 eV above the valence-band top. The energy of so spread a hole depends on the cell. At its one k-point, the perfect crystal's highest filled level lies 0.23 eV below the valence-band top, and the hole gains up to 0.13 eV by exchange with itself."], "on_the_method": {"known_error": "Only two deep acceptors' levels were checked, which were 0.06 and 0.13 eV deeper than measured."}}, "run_times": {"this_property": ["Our DFT code, r²SCAN single point (8 atoms, 75 k-points): 12 s on 4 vCPUs (AMD EPYC).", "Our DFT code, HSE06 single point with band energies (8 atoms, 75 k-points, bands at 2 k-points): 49 s on 16 vCPUs (AMD EPYC).", "Our DFT code, r²SCAN single point with band energies (8 atoms, 150 k-points, bands at 4 k-points): 15 s on 4 vCPUs (AMD EPYC).", "Our DFT code, r²SCAN DFPT Γ-point phonons, permittivity and Born charges with their ground state (8 atoms, 120 k-points, further k-points of its own for the field's response): 44 s on 16 vCPUs (AMD EPYC).", "pydefect, finite-size charge corrections, 8 runs: 2 s each on 4 vCPUs, summing to 16 s.", "Its runs, timed or not, include those on the perfect crystal, and the semilocal search for the defect's structures."]}}